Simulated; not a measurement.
{"fragment": "cyclo[CH(O)CHCHCHCH]", "formula": "C5H5O", "face": "Ir(111)", "about": "Part of a network of reactions for the thermal atomic layer deposition of Ir on itself. The slab was cut from the crystal at rev-vdW-DF2's lattice (a = 3.859 Å), and is 11.1 Å thick, with its lowest 67% of atoms held. In rev-vdW-DF2's tests of this slab with Cl, CO and an adatom, a finer k-mesh than the energies' moved an energy of adsorption by up to 0.02 eV (1.0%), a wider cell (where the site was the same) by 0.05 eV (2.3%), and more held layers by 0.06 eV (2.9%), where the percentages are of those energies' mean size.", "method": "Plane-wave PAW DFT. rev-vdW-DF2 made the structures and vibrations, from starts that learned potentials proposed, and r²SCAN+rVV10, optB88-vdW and RPBE are single points on those structures. optB88-vdW is close kin to rev-vdW-DF2, so their agreement shows little, and RPBE has no dispersion, so it binds large fragments too weakly. A star marks what is adsorbed. Each fragment is alone in its cell on a clean face, where a film that grows is crowded and rough. Energies are electronic, with no zero-point energy unless they say so. The slab is Ir96, with its lowest 64 atoms held, in a cell of 1.03 nm² by 27.5 Å, with a dipole correction. Its k-mesh is 2×2 shifted for structures and 3×3 shifted for energies, which are extrapolated from a Gaussian smearing of 0.2 eV. Each energy had a search for lower electronic states. rev-vdW-DF2's also tested for a magnet, and the other methods have spin only where it found one. Free molecules and solids were relaxed in rev-vdW-DF2 too, in cells and meshes of their own, and each method has one cutoff for them and the slab. Atoms count as bonded within 1.22 times the sum of their covalent radii plus 0.1 Å, and hollows of different stacking aren't told apart. Wavenumbers are with the slab held still, so by the reduced mass the stretch of a bond to one of its atoms is too low, by up to about half where that atom is much the lighter.", "search": "The learned potential PET-MAD relaxed 112 starts, which were made by docking it at random sites. It then tried 96 changes to the lowest. Another learned potential relaxed 144 more starts. DFT relaxed 3 of the proposed structures.", "known_errors": ["Against 9 binding energies of H, O and small molecules on Ru, Rh and Ir, derived from measurements, the mean absolute error was 0.33 eV (29% of the mean size) in rev-vdW-DF2, 0.49 (43%) in r²SCAN+rVV10, 0.33 (29%) in optB88-vdW and 0.29 (25%) in RPBE. In rev-vdW-DF2, all of them were too strong. RPBE's error is mostly that of NH₃ and two alkanes, which it binds too weakly or not at all. In rev-vdW-DF2, 7 differences between them of over 0.2 eV (0.61 on average) were 25% off, and 100% had the right sign. So rev-vdW-DF2 missed our pass mark (0.2 eV and 25%, with differences under 50% off and 85% right in sign). Trends between faces are barely tested. No measured case had a halogen, a precursor or a large ligand, or was on Mo or a compound.", "A random 75 early fragments were searched again, about three times as hard and from another seed. In rev-vdW-DF2 that found a state over 0.1 eV lower (3% of a mean formation energy) in 6 of them, by at most 0.8 eV. The larger ones among them had had about 50 to 65 starts on PET-MAD, where later ones have 112."], "first_starts_that_became_something_else_on_PET-MAD": {"cyclo[C(O)CHCHCHCH]* + H*": 17, "CHCHCHCHCHO*": 7, "[CH]1[CH][CH]2[O][CH]2[CH]1*": 3, "cyclo[CCHCH(O)CHCH]* + H*": 3, "others": 7}, "formation_energy_eV": {"reaction": "H2O(g) + 5 CH4(g) → cyclo[CH(O)CHCHCHCH]* + 8.5 H2(g)", "rev-vdW-DF2": 4.54, "r²SCAN+rVV10": 4.98, "optB88-vdW": 4.6, "RPBE": 6.85, "range": "2.31 eV, 44% of their mean size (0.44 eV without RPBE)", "signs": "agree"}, "in_rev-vdW-DF2": {"bonded": "O to 1 Ir; C to 1 Ir (×4)", "bonds_to_the_slab_Å": {"O1–Ir(s)": [1.99], "C4–Ir(s)": [2.1], "C6–Ir(s)": [2.25], "C8–Ir(s)": [2.26], "C10–Ir(s)": [2.1]}, "own_bonds_Å": {"O1–C2": 1.4, "C2–C4": 1.55, "C4–C6": 1.49, "C6–C8": 1.43, "C2–C10": 1.55, "C8–C10": 1.49}, "bader_charge_e": -0.52, "bader_charges_e": {"O1": -0.93, "C2": 0.56, "C4": -0.1, "C6": -0.09, "C8": -0.09, "C10": -0.1}, "work_function_eV": {"clean": 5.75, "with_it": 4.95}, "d_band_centre_of_the_bonded_atoms_when_clean_eV": -2.13, "largest_move_of_a_slab_atom_Å": 0.23, "wavenumbers_cm-1": "121 147 157 351 380 428 438 518 567 596 702 730 803 839 871 936 941 960 984 995 1014 1038 1146 1206 1213 1262 1275 1335 2822 3012 3013 3075 3087", "poses_and_their_eV_above_it_on_the_structures_mesh": [["O to 1 Ir; C to 1 Ir (×4)", 0.0], ["O to 1 Ir; C to 1 Ir (×4)", 0.03]], "structure_Å": "O1 0.00 0.00 2.07; C2 0.00 1.32 2.53; H3 0.00 1.24 3.64; C4 1.21 2.20 2.11; H5 2.15 1.98 2.62; C6 0.72 3.61 2.23; H7 1.32 4.40 2.69; C8 -0.71 3.61 2.23; H9 -1.31 4.40 2.69; C10 -1.20 2.20 2.11; H11 -2.14 1.98 2.62; Ir(s) 0.00 -0.31 0.10; Ir(s) 1.43 2.01 0.02; Ir(s) 0.01 4.35 0.22; Ir(s) -1.42 2.02 0.02"}, "run_times": ["a search for a fragment's poses with the learned potential PET-MAD (107 atoms): 708 s on 16 vCPUs (AMD EPYC).", "relaxations with a learned potential, and not DFT (107 atoms): 20 s on one shared H100.", "rev-vdW-DF2 relaxation of a slab, 4 runs (96 to 107 atoms): 58 to 279 s each on 16 vCPUs (AMD EPYC).", "rev-vdW-DF2 single point on a slab, with a search for lower electronic states, 3 runs (96 to 107 atoms): 30 to 633 s each on 16 vCPUs (AMD EPYC).", "r²SCAN+rVV10 single point on a slab, with a search for lower electronic states, 2 runs (96 to 107 atoms): 206 to 348 s each on 16 vCPUs (AMD EPYC).", "optB88-vdW single point on a slab, with a search for lower electronic states, 2 runs (96 to 107 atoms): 52 to 118 s each on 16 vCPUs (AMD EPYC).", "RPBE single point on a slab, with a search for lower electronic states, 2 runs (96 to 107 atoms): 39 to 107 s each on 16 vCPUs (AMD EPYC).", "rev-vdW-DF2 force constants of an adsorbate by finite differences in the DFT code, 2 runs (107 atoms): 902 to 918 s each on 16 vCPUs (AMD EPYC)."]}